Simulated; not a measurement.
{"formula": "C9H15ClN2O3", "space_group": "P2_1", "property": "band gap", "method": {"name": "HSE06, without phonons or spin–orbit coupling, but for the values that name the coupling", "program": "dft", "known_error": "In our tests on crystals of molecules or rare-gas atoms, HSE06's gap was 2 to 4.6 eV narrower than our G₀W₀'s and 3.8 narrower than one measured band gap, though 0.3 above one edge of absorption."}, "notes": ["Coordinates of k are in the reciprocal axes of the conventional cell."], "values": {"band_gap_eV": 4.65, "gap_type": "direct", "valence_top_at": "zone-boundary point k = (0.5, 0, −0.5)", "conduction_bottom_at": "zone-boundary point k = (0.5, 0, −0.5)", "least_direct_gap_eV": 4.65, "band_gap_with_spin_orbit_eV": 4.65}, "structure": {"cell": {"a": 7.298, "b": 5.874, "c": 13.477, "beta": 105.06}, "sites": [["C", "2a", 0.0108, 0, 0.2288], ["C", "2a", 0.108, 0.5873, 0.7002], ["C", "2a", 0.1095, 0.4461, 0.8772], ["C", "2a", 0.1304, 0.6052, 0.9563], ["C", "2a", 0.2059, 0.2391, 0.8989], ["C", "2a", 0.2265, 0.3949, 0.6717], ["C", "2a", 0.2448, 0.5607, 0.054], ["C", "2a", 0.321, 0.1922, 0.996], ["C", "2a", 0.3409, 0.3542, 0.0735], ["H", "2a", 0.0622, 0.7392, 0.5567], ["H", "2a", 0.0892, 0.8495, 0.2649], ["H", "2a", 0.0555, 0.7665, 0.942], ["H", "2a", 0.1027, 0.0408, 0.4385], ["H", "2a", 0.1102, 0.2943, 0.3839], ["H", "2a", 0.1142, 0.1321, 0.2245], ["H", "2a", 0.1978, 0.7291, 0.7361], ["H", "2a", 0.1901, 0.1114, 0.8389], ["H", "2a", 0.2599, 0.6858, 0.1148], ["H", "2a", 0.2949, 0.7218, 0.4626], ["H", "2a", 0.3768, 0.8892, 0.5534], ["H", "2a", 0.3954, 0.0314, 0.0128], ["H", "2a", 0.4247, 0.396, 0.2212], ["H", "2a", 0.4707, 0.532, 0.763], ["H", "2a", 0.4958, 0.2798, 0.6966], ["O", "2a", 0.1464, 0.2439, 0.6127], ["O", "2a", 0.2586, 0.8316, 0.5086], ["O", "2a", 0.4593, 0.3052, 0.1674], ["N", "2a", 0.0189, 0.1712, 0.3977], ["N", "2a", 0.4124, 0.403, 0.7149], ["Cl", "2a", 0.3413, 0.4893, 0.3506]], "relaxed_in": "r²SCAN+rVV10", "starting_structure": "a measured one from the Crystallography Open Database"}, "ground_state": {"method": "r²SCAN+rVV10", "program": "dft", "energy_above_hull_meV_per_atom": 122, "band_gap_eV": 3.82, "magnetic_order": "none"}, "notes_on_the_results": {"notes": ["Spin–orbit coupling doesn't change the gap in r²SCAN on this structure, and so is taken not to change HSE06's."]}, "run_times": {"this_property": ["HSE06 single point with band energies (60 atoms, 12 k-points, bands at 6 k-points): 20 s on 16 vCPUs (AMD EPYC).", "r²SCAN single point, 2 runs (60 atoms): 12 s (18 k-points) and 21 s (80 k-points) on 16 vCPUs (Intel Xeon).", "r²SCAN single point with band energies, 2 runs (60 atoms, 18 k-points): 21 s (bands at 11 k-points) and 41 s (bands at 56 k-points) on 16 vCPUs (Intel Xeon).", "r²SCAN+SOC single point with band energies (60 atoms, 18 k-points, with a search for the band edges over many further k-points): 4.2 min on 16 vCPUs (Intel Xeon).", "Together these used 98 vCPU-minutes.", "Of these, the runs added for a study of the band edges with spin–orbit coupling (methods run: r²SCAN, r²SCAN+SOC) used 93 vCPU-minutes.", "A calculation may also rest on runs that weren't added for it."]}}